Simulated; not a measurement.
{"formula": "RbNbO(P2O7)", "space_group": "P2_1/c", "property": "spin–orbit splittings at the band edges", "method": {"name": "r²SCAN with spin–orbit coupling", "program": "dft", "known_error": "In our tests on 11 semiconductors with no atom heavier than tellurium, r²SCAN's split-off energies were typically 5% under the measured ones (in Carrier and Wei, arXiv:cond-mat/0403409), while its gaps are usually too narrow, and its spin splittings have had only one test against measurement (Sakano et al., arXiv:1205.3005)."}, "notes": ["The bands, and so the gap, were made self-consistent with spin–orbit coupling, with no atom moved.", "The crystal has an inversion, which with time reversal keeps every level twofold, so no band's spins are split.", "The remaining notes are on the crystal's structure and ground state.", "A real form can lie above another if it is made at high pressure or temperature. DFT can also misrank two forms, as r²SCAN puts rutile above anatase, and hcp Co above bcc.", "In a wide-gap oxide of Ti, V, Nb, Ta, Mo or W, the gap in r²SCAN is typically 0 to 15% below the measured edge of absorption, by our tests."], "caution": "The crystal's structure or ground state is in some doubt; see the notes after the results.", "values": {"r²SCAN_gap_without_the_coupling_eV": 3.9, "r²SCAN_gap_with_the_coupling_eV": 3.9, "valence_top_at": "Γ", "conduction_bottom_at": "Γ", "valence_spin_splitting_meV": 0, "valence_spin_splitting_coefficient_α_eV_Å": 0, "conduction_spin_splitting_meV": 0, "conduction_spin_splitting_coefficient_α_eV_Å": 0}, "structure": {"cell": {"a": 5.206, "b": 12.035, "c": 13.001, "beta": 113.3}, "sites": [["Rb", "4e", 0.1999, 0.1279, 0.4585], ["Nb", "4e", 0.4188, 0.1119, 0.1756], ["P", "4e", 0.0964, 0.7009, 0.8368], ["P", "4e", 0.1186, 0.0688, 0.87], ["O", "4e", 0.0731, 0.1794, 0.7959], ["O", "4e", 0.0819, 0.2108, 0.1369], ["O", "4e", 0.1354, 0.5975, 0.9025], ["O", "4e", 0.172, 0.5231, 0.6526], ["O", "4e", 0.2779, 0.1069, 0.9871], ["O", "4e", 0.2725, 0.513, 0.3249], ["O", "4e", 0.3713, 0.7454, 0.346], ["O", "4e", 0.465, 0.621, 0.1809]], "relaxed_in": "r²SCAN", "starting_structure": "a calculated one from the Materials Project"}, "ground_state": {"method": "r²SCAN", "program": "dft", "energy_above_hull_meV_per_atom": 14, "magnetic_order": "none"}, "notes_on_the_results": {"notes": ["Without the coupling, neither edge is a threefold level that lies clear of the other bands, so no split-off energy is given.", "The remaining notes are on the crystal's structure and ground state.", "The crystal lies 14 meV per atom above another structure of this formula, one from OQMD in space group C2/m."]}, "run_times": {"this_property": ["r²SCAN+SOC single point with band energies (48 atoms, 12 k-points, with a search for the band edges over many further k-points): 85 s on 16 vCPUs (Intel Xeon)."]}}